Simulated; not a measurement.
{"formula": "In2O3", "space_group": "Ia-3", "property": "a dopant's or impurity's charge states, levels and formation energy", "of": {"defect": "interstitial Ar"}, "series": ["Guests between the atoms in In2O3 (Ia-3)", "Ar between the atoms in different crystals"], "results": {"r²SCAN": {"method": {"name": "r²SCAN supercell at one k-point, searched from several starting structures in PBEsol, with more supplied afterwards, corrected for its size, and set against HSE06's band edges, with the energies of the states that are stable or nearly so from a larger supercell of 160 atoms", "program": "VASP 6.6.1 for the supercells and the alignment of the band edges, and our DFT code for the host's permittivities, gap in HSE06 and competing phases, with our own scripts for the search, the relaxations and the size correction", "known_error": "As it's run here, against 10 measured levels of interstitials (all in Si or Ge), this method was 0.08 eV off on average, or 7% of the gap (18% at worst), where guessing mid-gap is 27% off. Any that it didn't find in the gap (2) count as at its edge. That passed our mark. The tests of the method as it's run here weren't blind: the calculation, and our rules for which values count, were refined after results on those cases had been seen, though nothing was fitted to them. Formation energies were checked only for 8 interstitial 3d metals in Si, and were 0.43 eV (16%) from measured ones on average, and mostly too low.", "formation_energies": "They are VASP's, all lowered by 0.14 eV, which is our DFT code's difference from it on single points at a charge of 0, each with its own elements. That is because VASP's PAW files here are lighter."}, "values": {"host_band_gap_in_HSE06_eV": 2.6, "stable_charges": [2, 0], "transition_levels": [{"charges": "+2/0", "above_valence_band_eV": 0.97, "below_conduction_band_eV": 1.63}], "formation_energy_with_fermi_level_at_valence_band_top_eV": {"+2": 3.21, "+1": 4.36, "0": 5.16}, "formation_energy_with_fermi_level_in_mid_gap_eV": 5.16, "growth_for_these_energies": {"favours_the_defect": "most", "chemical_potentials_from_elements_at_0_K_eV": {"Ar": 0.0}, "in_equilibrium_with": ["elemental Ar"]}}, "bader_charges": {"method": "Bader's partition of r²SCAN's density in our DFT code, on VASP's structures and spins, in units of e. They are usually much smaller than formal charges.", "by_the_cell's_charge": {"+2": {"guest": -0.02, "nearest_neighbours": [{"element": "In", "count": 4, "mean_charge": 1.94, "in_the_perfect_crystal": 1.96}, {"element": "O", "count": 6, "mean_charge": -1.1, "in_the_perfect_crystal": -1.3}]}, "0": {"guest": -0.03, "nearest_neighbours": [{"element": "In", "count": 3, "mean_charge": 1.94, "in_the_perfect_crystal": 1.95}, {"element": "O", "count": 6, "mean_charge": -1.3, "in_the_perfect_crystal": -1.3}]}}}, "second_code": {"method": "Our DFT code repeated the stable states in r²SCAN as single points on VASP's structures and spins, with its own PAW files and its own energies of the elements. It then searched each for a lower electronic state, with the spin free and the atoms held. The structures, the band edges, any change in a larger supercell and any hydrogen-like estimate are taken from the first calculation, so those aren't checked.", "levels_above_valence_band": {"(+2/0)": {"VASP_eV": 0.97, "dft_eV": 0.99, "difference_as_percent_of_the_gap": 0.5}}, "formation_energy_from_the_elements_in_mid_gap": {"VASP_eV": 5.3, "dft_eV": 5.16, "difference_as_percent": -2.6}, "search_by_charge": {"+2": "It found no state more than 0.05 eV lower.", "0": "It found no state more than 0.05 eV lower."}}}, "HSE06": {"method": {"name": "HSE06 supercell at one k-point, with the atoms relaxed from where r²SCAN left them after a search in PBEsol, and also from where the other hybrid did, and from the structures that were supplied afterwards, and corrected for its size, with r²SCAN's changes of energy in a larger supercell of 160 atoms", "program": "Our DFT code, after the semilocal runs in VASP 6.6.1, with our own scripts for the search, the relaxations and the size correction", "known_error": "As it's run here, against 9 measured levels of interstitials (all in Si or Ge), this method was 0.13 eV off on average, or 12% of the gap (28% at worst), where guessing mid-gap is 26% off. Any that it didn't find in the gap (2) count as at its edge. That missed our pass mark, since it lacked over a fifth of the levels. It gave no value for 1 more. The tests of the method as it's run here weren't blind: the calculation, and our rules for which values count, were refined after results on those cases had been seen, though nothing was fitted to them."}, "values": {"host_band_gap_eV": 2.61, "stable_charges": [2, 0], "transition_levels": [{"charges": "+2/0", "above_valence_band_eV": 1.01, "below_conduction_band_eV": 1.59}]}}, "DD-RSH-CAM": {"method": {"name": "DD-RSH-CAM supercell at one k-point, with the atoms relaxed from where r²SCAN left them after a search in PBEsol, and also from where the other hybrid did, and from the structures that were supplied afterwards, and corrected for its size, with r²SCAN's changes of energy in a larger supercell of 160 atoms", "program": "Our DFT code, after the semilocal runs in VASP 6.6.1, with our own scripts for the search, the relaxations and the size correction", "known_error": "As it's run here, against 9 measured levels of interstitials (all in Si or Ge), this method was 0.23 eV off on average, or 20% of the gap (54% at worst), and mostly too high, where guessing mid-gap is 26% off. Any that it didn't find in the gap (2) count as at its edge. That missed our pass mark, since it lacked over a fifth of the levels. It gave no value for 1 more. The tests of the method as it's run here weren't blind: the calculation, and our rules for which values count, were refined after results on those cases had been seen, though nothing was fitted to them."}, "values": {"host_band_gap_eV": 3.68, "stable_charges": [3, 2, 0], "further_charges_may_be_stable": true, "transition_levels": [{"charges": "+3/+2", "above_valence_band_eV": 0.5, "below_conduction_band_eV": 3.17}, {"charges": "+2/0", "above_valence_band_eV": 1.85, "below_conduction_band_eV": 1.83}]}}}, "agreement": "The functionals r²SCAN, HSE06 and DD-RSH-CAM agree that this defect can turn positive (a donor level), but not on its charges: in r²SCAN and HSE06 it is stable at a charge of +2 and 0; in DD-RSH-CAM at +3, +2 and 0. A level counts here however deep it is, and needn't dope the crystal. Further charges may be stable in DD-RSH-CAM. The one level that can be compared is (+2/0): r²SCAN, HSE06 and DD-RSH-CAM put it 37%, 39% and 50% of the way up their gaps, and differ by 13% of the gap. These results aren't independent: they share the structures that were supplied, the hybrids otherwise start from r²SCAN's structures and spins, or from each other's, and try no other charge, and r²SCAN takes HSE06's band edges.", "formation_energy_from_the_elements_in_mid_gap": {"about": "The guest comes from its element at 0 K, and any atom that it replaces returns to its own, so no compound limits their chemical potentials. The Fermi level is in the middle of HSE06's gap, and each method has its own lowest charge there. The elements have r²SCAN's structures and magnetic orders in each method, but for weak moments and moves worth under 0.05 eV, and any change that r²SCAN found in a larger supercell is added in each. Unless it's noted otherwise, the r²SCAN and rev-vdW-DF2 values are VASP's, shifted by our DFT code's difference from it on single points in r²SCAN. The HSE06 value comes from the same code and supercells as its levels, with no dispersion forces. The rev-vdW-DF2 value comes from single points in VASP on r²SCAN's structures and spins, at each charge within 0.5 eV of the lowest in r²SCAN. HSE06's and rev-vdW-DF2's formation energies haven't been checked against measurements.", "r²SCAN": {"program": "VASP, shifted towards our DFT code", "charge": 0, "energy_eV": 5.16}, "HSE06": {"program": "our DFT code", "charge": 0, "energy_eV": 5.27, "by_charge_with_fermi_level_at_valence_band_top_eV": {"+2": 3.25, "0": 5.27}}, "rev-vdW-DF2": {"program": "VASP, shifted towards our DFT code", "charge": 0, "energy_eV": 5.07}, "agreement": {"on_the_sign": "they agree", "spread_eV": 0.2, "spread_as_percent_of_the_mean_size": 4}}, "explaining_quantities": {"about": "These are for the first supercell, and the charges that came out stable, except those whose energy is only an estimate. Each functional relaxes from the last one's structure, and stops once it's predicted to gain under 8 meV more (16 in r²SCAN, after its first step), so distances may be a few hundredths of an Å off its own minimum, or still the last one's. One k-point can split bonds that should be equal, by as much as 6% for a soft centre in a narrow gap, and so a splitting of that size doesn't show a real distortion. A guest's move off its site may be false too. Orbitals are Kohn–Sham ones at the supercell's one k-point, which misses the band edges, and count from that functional's own valence-band top with no correction for the cell's charge, so they aren't transition levels. The nearest atoms needn't all be bonded.", "host_band_edges_on_r²SCAN's_structure_with_the_mean_potentials_aligned": {"r²SCAN": {"valence_band_top_eV": 0.0, "conduction_band_bottom_eV": 1.66}, "HSE06": {"valence_band_top_eV": -0.75, "conduction_band_bottom_eV": 1.85}}, "host_static_permittivity_in_r²SCAN_principal_values": [10.5, 10.5, 10.5], "r²SCAN": {"moments_and_shares": "within VASP's atomic spheres", "by_charge": {"+2": {"nearest_atoms_Å": {"O": [2.51, 2.61, 2.75, 2.86, 2.92, 2.94], "In": [2.56, 2.57, 2.69, 2.85]}, "largest_move_of_a_host_atom_Å": 2.76, "the_cell's_moment_μB": 0, "highest_filled_orbital": {"eV": 0.12, "percent_on_the_guest": 1}, "lowest_empty_orbital": {"eV": 2.47, "percent_on_the_guest": 1}}, "0": {"nearest_atoms_Å": {"O": [2.49, 2.49, 2.49, 2.79, 2.79, 2.79, 3.04, 3.04], "In": [2.54, 2.54, 2.55, 3.04]}, "largest_move_of_a_host_atom_Å": 0.48, "the_cell's_moment_μB": 0, "highest_filled_orbital": {"eV": 0.27, "percent_on_the_guest": 4}, "lowest_empty_orbital": {"eV": 2.7, "percent_on_the_guest": 0}}}}, "HSE06": {"moments_and_shares": "Hirshfeld's and Voronoi's, in our DFT code", "by_charge": {"+2": {"nearest_atoms_Å": {"O": [2.5, 2.62, 2.76, 2.87, 2.92, 2.92], "In": [2.56, 2.56, 2.71, 2.86]}, "largest_move_of_a_host_atom_Å": 2.75, "the_cell's_moment_μB": 0, "highest_filled_orbital": {"eV": 0.11, "percent_on_the_guest": 1}, "lowest_empty_orbital": {"eV": 3.45, "percent_on_the_guest": 1}}, "0": {"nearest_atoms_Å": {"O": [2.51, 2.51, 2.51, 2.82, 2.83, 2.83, 3.0, 3.0, 3.01], "In": [2.55, 2.55, 2.55]}, "largest_move_of_a_host_atom_Å": 0.51, "the_cell's_moment_μB": 0, "highest_filled_orbital": {"eV": 0.21, "percent_on_the_guest": 2}, "lowest_empty_orbital": {"eV": 3.65, "percent_on_the_guest": 0}}}}, "DD-RSH-CAM": {"moments_and_shares": "Hirshfeld's and Voronoi's, in our DFT code", "by_charge": {"+3": {"nearest_atoms_Å": {"O": [2.44, 2.44, 2.44, 2.97, 2.97, 2.97], "In": [2.78, 3.02, 3.02, 3.02]}, "largest_move_of_a_host_atom_Å": 1.47, "the_cell's_moment_μB": 3, "moment_on_the_guest_μB": 0.14, "highest_filled_orbital": {"eV": -0.08, "percent_on_the_guest": 0}, "lowest_empty_orbital": {"eV": 3.98, "percent_on_the_guest": 4}}, "+2": {"nearest_atoms_Å": {"O": [2.48, 2.64, 2.76, 2.86, 2.92, 2.92], "In": [2.55, 2.56, 2.7, 2.86]}, "largest_move_of_a_host_atom_Å": 2.75, "the_cell's_moment_μB": 0, "highest_filled_orbital": {"eV": 0.06, "percent_on_the_guest": 1}, "lowest_empty_orbital": {"eV": 4.56, "percent_on_the_guest": 1}}, "0": {"nearest_atoms_Å": {"O": [2.52, 2.52, 2.52, 2.82, 2.82, 2.82, 3.01, 3.01, 3.02], "In": [2.55, 2.55, 2.55]}, "largest_move_of_a_host_atom_Å": 0.52, "the_cell's_moment_μB": 0, "highest_filled_orbital": {"eV": 0.2, "percent_on_the_guest": 2}, "lowest_empty_orbital": {"eV": 4.76, "percent_on_the_guest": 0}}}}}, "structure": {"host": {"relaxed_in": "r²SCAN", "relaxed_by": "our DFT code", "cell": {"a": 10.157}, "sites": [["In", "8a", 0, 0, 0], ["In", "24d", 0.2839, 0, 0.25], ["O", "48e", 0.0954, 0.1401, 0.6322]], "starting_structure": "a measured one from the Crystallography Open Database"}, "defect_in_r²SCAN": {"supercell_vectors_Å": [[0.0, 0.0, -10.157], [0.0, 10.157, 0.0], [10.157, 0.0, 0.0]], "the_16_nearest_atoms_from_the_guest_by_charge_Å": {"+2": [["O", 0.83, 0.46, 2.33], ["In", 0.73, 2.24, 1.02], ["In", 0.48, -1.52, -2.01], ["O", 2.1, 0.48, 1.48], ["In", -2.11, -1.42, 0.89], ["O", -0.9, -2.55, -0.54], ["In", -2.0, 1.41, -1.45], ["O", -0.86, 0.16, -2.72], ["O", 1.87, -2.17, -0.56], ["O", -0.58, 2.82, -0.56], ["O", -3.12, -0.21, -0.54], ["O", -0.64, -2.19, 2.28], ["O", 1.89, -0.22, -2.81], ["O", 2.25, 2.57, -0.46], ["In", 0.64, -3.38, 0.88], ["O", -2.8, 0.19, 2.19]], "0": [["O", -1.12, 2.2, -0.28], ["O", 2.21, -0.3, -1.11], ["O", -0.29, -1.13, 2.2], ["In", 0.99, 1.14, -2.04], ["In", -2.04, 0.98, 1.16], ["In", 1.16, -2.04, 0.98], ["O", -2.74, -0.31, -0.4], ["O", -0.29, -0.41, -2.74], ["O", -0.4, -2.75, -0.29], ["O", 1.89, 2.34, -0.43], ["In", -1.75, -1.76, -1.75], ["O", -0.43, 1.88, 2.35], ["O", 2.35, -0.44, 1.89], ["In", 0.37, 3.31, 0.75], ["In", 3.32, 0.73, 0.37], ["In", 0.74, 0.36, 3.32]]}}}, "notes": {"on all the methods": ["Where this defect is positive, the Ar atom itself probably stays neutral, and the carriers lie mostly on the host's atoms, so those levels aren't Ar's own. It wasn't tested whether the same distortion would hold them without the Ar, and no barrier to it was calculated.", "Charges from +4 to −2 were calculated, in a supercell of 80 atoms whose images lie 10.2 Å apart. There, at one mean-value k-point, away from Γ, VASP relaxed 81 defect structures with PBEsol, and then, with r²SCAN, the best at each charge that the defect held. A relaxation stops, often at its first step in the second functional, once it is predicted to gain under 4 meV more in the first or 8 meV in the second (16 after its first step), and that gain is counted. One that runs out of steps may have up to 50 meV left. The size correction (after Kumagai and Oba) uses a static permittivity of 10.5. Of the structures in PBEsol, 48 began from random places, at charges of +3, +2, +1 and 0, and eleven of these came to no usable end. Where PBEsol left other forms near the best there, the lowest few were relaxed in r²SCAN too. Last, five in PBEsol began from the best structure of a nearby charge. That stage, with its finds carried to nearby charges, lowered the first supercell's own state by 0.35 eV at +1. After all that, two more structures were supplied, since other runs of ours suggested a lower state or a further stable charge. At +2 and +1 there were two that we had reached by relaxations, at this charge or others, from a starting structure with the guest in a host atom's place and that atom beside it. Each was relaxed in r²SCAN in the first supercell and, if it was sound there, in the larger one, which decides. That lowered r²SCAN's own state by 0.85 eV at +2. At +1 it came to no usable end in r²SCAN. Each form that we had reached so was also tried in PBEsol at any nearby charge where it seemed promising, and only the best were supplied.", "But for what was supplied, only its likeliest places and some random ones were calculated, so a lower one may have been missed.", "A guest that takes a host atom's site, and leaves that atom between the others, can count as this defect too, but the search often misses such forms. The values aren't compared with those of the two as separate defects, which may cost less.", "At a charge of +2 it has in effect taken one O's site in the first supercell, so the atom without a site is the host's.", "Only the nearest neighbours are listed, so longer bonds may be left out.", "Every value leaves out spin–orbit coupling, which in r²SCAN hardly changes the host's gap.", "The host was relaxed with its symmetry kept. On a coarser k-mesh that both codes took, VASP's gap with the supercell's PAW files differs from our DFT code's in HSE06 by +0.003 eV (+0.1%), and in DD-RSH-CAM by −0.003 eV (−0.1%).", "DD-RSH-CAM's share of exact exchange comes from the electronic permittivity in r²SCAN, and wasn't made self-consistent. Fitted to the screening in the random-phase approximation on r²SCAN's bands, its inverse range is 1.40 Å⁻¹.", "The search can still miss a lower structure. In 91 settled defects of a random sample, twelve further random starting structures at each charge that they held lowered the least energy at some Fermi level by over 0.1 eV in 11, in r²SCAN's first supercell. The median of those falls was 0.4 eV (17% of the gap), and the largest 1.9 eV. Counting unstable charges too, 27 of 424 states fell by over 0.1 eV. This record's values include no such further random structures.", "At a charge of +1, the stage with random starts replaced the search's earlier state, for a gain of under 0.5 eV. That earlier state didn't go on to any larger supercell or hybrid, where it could be the lower. ", "To scale any error here, 0.1 eV is 3.8% of this crystal's gap in HSE06. The tests and other runs of ours that the methods' notes cite mostly used earlier builds of the programs."], "on r²SCAN": ["Aligned by the mean electrostatic potential, HSE06's valence-band top lies 0.75 eV below r²SCAN's, and its conduction-band bottom 0.19 eV above r²SCAN's, whose gap is 1.66 eV with the supercell's settings. Unless it is said below, a deep level stays put while those edges move, so its depth changes by that edge's shift.", "With r²SCAN, VASP also relaxed the states that are stable or nearly so in a larger supercell, of 160 atoms whose images lie 14.4 Å apart, and corrected them likewise. That changed their energies by +0.18 eV at +3, +0.07 eV at +2, 0.00 eV at +1 and −0.04 eV at 0. The results include those changes, while the structures and the relaxation that follows a capture are the first cell's. Any other charge takes the change of the nearest one that was repeated. Counting from the valence-band top, the first cell alone gave (+2/0) at 1.02 eV.", "The level (+2/0) takes more than one electron at once (negative U), and there the charge +1 lies 0.17 eV higher.", "At a charge of 0, it has 6 O at 2.49 to 2.79 Å and 3 In at 2.54 Å. At a charge of +2, it has 6 O at 2.51 to 2.94 Å and 4 In at 2.56 to 2.85 Å, and one O atom has moved 2.8 Å away from it, and two O have formed a bond of 1.52 Å.", "At a charge of +2 the defect can capture an electron from the conduction-band bottom, which frees 1.46 eV. Its luminescence isn't settled, since with the atoms held the charge of +1 didn't stay on the defect, so these numbers are only for information. The atoms then rearrange, by 17.6 amu^½ Å in mass-weighted distance, and give 1.81 eV to phonons, which is more than that, so it gives off no light. Of that relaxation, 0.30 eV is the correction for the cell's size, mostly for the ions' polarisation beyond it. The motion and its forces are only those within the cell. An atom moves by 1.5 Å or more, even to the nearest copy of the final structure. Any error in HSE06's gap passes into these energies. So this capture's relaxation may include a step from one well to another, which one pair of parabolas doesn't describe, and no phonon energy, Huang–Rhys factor, barrier or width is given. This capture is at the level (+2/+1), 1.14 eV above the valence-band top and 1.46 eV below the conduction-band bottom. That isn't among the levels above, since the state at a charge of +1 misses being stable by 0.17 eV where it comes nearest. In that state, with one unpaired electron and 57% of the atoms' spin on two O, it has 8 O at 2.42 to 2.95 Å and 3 In at 2.49 to 2.59 Å. The guest has a host atom's site at a charge of +2 but not at +1, so the zero-phonon line and any relaxation energy include that rearrangement, which a capture may not bring about.", "These numbers aren't settled, and are only for information. With the Fermi level at the valence-band top, the formation energy came out at 3.59 eV at a charge of +3.", "HSE06 often makes so wide a gap too narrow, by a few tenths of an eV or, in the widest, by over 2 eV, so levels may lie further from one edge or both than is given, and one just inside the true gap may be missed. The edges' error also passes into the formation energies of charged states, and of those with a shallow or localised carrier.", "At a charge of +2, some of the holes are in a bond between the host's own O atoms. In r²SCAN the lowest such bond that we found in the perfect crystal, calculated likewise, has its own level (+2/0) 0.33 eV above the valence-band top. To move two of the defect's holes into one far away would cost 1.29 eV at +2.", "The chemical potentials rest on energies at 0 K in r²SCAN, by our DFT code, of the elements, the host and any competing phases, each relaxed within its symmetry and searched for lower magnetic states in small cells. Those phases were picked from lists of known and predicted crystals by earlier calculations and learned potentials' estimates, so one may have been missed. Unmeasured cells that seem to be only the host with a little of the guest weren't counted.", "Between the charges +2 and 0 this Ar's Bader charge changes by only 0.01 e, so the carriers that make that difference probably lie mostly on the host's atoms."], "on HSE06": ["Our DFT code then relaxed the perfect cell and seven of the defect's structures in HSE06, on the same lattice. The perfect cell's atoms hardly moved. The valence-band top and the gap of 2.61 eV are HSE06's by our DFT code for the crystal's own cell, whose atoms were relaxed likewise, but on a k-mesh and with its symmetry kept. That hardly changed the gap.", "At each structure's end our DFT code searched for a lower electronic state, with the net spin free. The atoms were held in that search, so it can miss a state that is lower only once they have moved. For the states that count it found none more than 0.03 eV lower.", "At a charge of +2 the defect was also relaxed from the structure and spin that it has in DD-RSH-CAM, which gave no clearly lower state that it holds tightly. Last, this hybrid relaxed the defect straight from each supplied structure. At +2 that gave the state that counts, whose gain on relaxing is from there. At +1 that came to no usable end.", "With r²SCAN, VASP also relaxed the states that are stable or nearly so in a larger supercell, of 160 atoms whose images lie 14.4 Å apart, and corrected them likewise. That changed their energies by +0.18 eV at +3, +0.07 eV at +2, 0.00 eV at +1 and −0.04 eV at 0. HSE06 wasn't run in that cell, and its energies at those charges are given the same changes. Any other charge takes the change of the nearest one that was repeated.", "As the Fermi level rises through the gap, the defect's charge goes from +2 to 0. (+2/0) lies 1.01 eV above the valence-band top and 1.59 eV below the conduction-band bottom. It takes more than one electron at once (negative U), and there the charge +1 lies 0.24 eV higher. No negative state was found to be stable in the gap.", "Counting from the valence-band top, the study from r²SCAN's energies, in the same gap, has (+2/0) at 0.97 eV.", "At a charge of 0, it has 9 O at 2.51 to 3.01 Å and 3 In at 2.55 Å. At a charge of +2, it has 6 O at 2.50 to 2.92 Å and 4 In at 2.56 to 2.86 Å, and one O atom has moved 2.8 Å away from it, and two O have formed a bond of 1.48 Å.", "The defect's own relaxation in HSE06 gained 0.12 eV at +3, 0.06 eV at +2, 0.50 eV at +1 and 0.03 eV at 0.", "The following capture's numbers are only for information, and aren't settled, since one of its two states isn't counted as stable. At a charge of +2 the defect can capture an electron from the conduction-band bottom, which frees 1.35 eV. Its luminescence isn't settled, since with the atoms held the charge of +1 didn't stay on the defect, so these numbers are only for information. The atoms then rearrange, by 15.2 amu^½ Å in mass-weighted distance, and give 1.81 eV to phonons, which is more than that, so it gives off no light. Of that relaxation, 0.27 eV is the correction for the cell's size, mostly for the ions' polarisation beyond it. The motion and its forces are only those within the cell. An atom moves by 1.5 Å or more, even to the nearest copy of the final structure. Any error in HSE06's gap passes into these energies. So this capture's relaxation may include a step from one well to another, which one pair of parabolas doesn't describe, and no phonon energy, Huang–Rhys factor, barrier or width is given. This capture is at the level (+2/+1), 1.25 eV above the valence-band top and 1.35 eV below the conduction-band bottom. That isn't among the levels above, since the state at a charge of +1 misses being stable by 0.24 eV where it comes nearest. In that state, with one unpaired electron and 77% of the atoms' spin on one O, it has 7 O at 2.48 to 2.92 Å and 3 In at 2.49 to 2.75 Å, and one O atom has moved 0.9 Å away from it. The guest has a host atom's site at a charge of +2 but not at +1, so the zero-phonon line and any relaxation energy include that rearrangement, which a capture may not bring about.", "HSE06 often makes so wide a gap too narrow, by a few tenths of an eV or, in the widest, by over 2 eV, so levels may lie further from one edge or both than is given, and one just inside the true gap may be missed.", "At a charge of +2, some of the holes are in a bond between the host's own O atoms. In HSE06 the lowest such bond that we found in the perfect crystal, calculated likewise, has its own level (+2/0) 0.43 eV above the valence-band top. To move two of the defect's holes into one far away would cost 1.17 eV at +2."], "on DD-RSH-CAM": ["Our DFT code then relaxed the perfect cell and seven of the defect's structures in DD-RSH-CAM, on the same lattice. The perfect cell's atoms moved by up to 0.01 Å, which gained 0.03 eV, and the defect's structures were given the same moves beforehand. The valence-band top and the gap of 3.68 eV are DD-RSH-CAM's by our DFT code for the crystal's own cell, whose atoms were relaxed likewise, but on a k-mesh and with its symmetry kept. That hardly changed the gap. DD-RSH-CAM's share of exact exchange falls from 100% at short range to 23% at long range, which is the inverse of the crystal's electronic permittivity, and is half way between at 0.3 Å.", "At each structure's end our DFT code searched for a lower electronic state, with the net spin free. The atoms were held in that search, so it can miss a state that is lower only once they have moved. For the states that count it found none more than 0.03 eV lower.", "At a charge of +2 the defect was also relaxed from the structure and spin that it has in HSE06, which gave no clearly lower state that it holds tightly. Last, this hybrid relaxed the defect straight from each supplied structure. At +2 that gave the state that counts, whose gain on relaxing is from there. At +1 that came to no usable end.", "With r²SCAN, VASP also relaxed the states that are stable or nearly so in a larger supercell, of 160 atoms whose images lie 14.4 Å apart, and corrected them likewise. That changed their energies by +0.18 eV at +3, +0.07 eV at +2, 0.00 eV at +1 and −0.04 eV at 0. DD-RSH-CAM wasn't run in that cell, and its energies at those charges are given the same changes. Any other charge takes the change of the nearest one that was repeated.", "As the Fermi level rises through the gap, the defect's charge goes from +3 to +2, then 0. (+3/+2) lies 0.50 eV above the valence-band top and 3.17 eV below the conduction-band bottom. (+2/0) lies 1.85 eV above the valence-band top and 1.83 eV below the conduction-band bottom. It takes more than one electron at once, but there the charge +1 lies 0.06 eV higher, so near that a negative U isn't shown. No negative state was found to be stable in the gap.", "Counting from the valence-band top, the study from r²SCAN's energies, in HSE06's gap of 2.6 eV, has (+2/0) at 0.97 eV. That puts (+2/0) 1.63 eV below HSE06's conduction-band bottom.", "At a charge of 0, it has 9 O at 2.52 to 3.02 Å and 3 In at 2.55 Å. At a charge of +2, it has 6 O at 2.48 to 2.92 Å and 4 In at 2.55 to 2.86 Å, and one O atom has moved 2.8 Å away from it, and two O have formed a bond of 1.44 Å. At a charge of +3, with three unpaired electrons and 87% of the atoms' spin on three O, it has 6 O at 2.44 to 2.97 Å and 1 In at 2.78 Å, and one In atom has moved 1.5 Å away from it.", "The defect's own relaxation in DD-RSH-CAM gained 0.38 eV at +3, 0.13 eV at +2, 0.68 eV at +1 and 0.05 eV at 0.", "The following capture's numbers are only for information, and aren't settled, since one of its two states isn't counted as stable. At a charge of +1 the defect can capture an electron from the conduction-band bottom, which frees 1.89 eV. The atoms then move, by 5.4 amu^½ Å in mass-weighted distance, and give 1.44 eV to phonons, so the emission peaks at 0.45 eV. Of that relaxation, 0.27 eV is the correction for the cell's size, mostly for the ions' polarisation beyond it. The motion and its forces are only those within the cell. By the forces that set off that motion, the phonons' mean energy is 42 meV, and so the Huang–Rhys factor is 35. That makes the band 0.58 eV wide at half its height in the cold, and 0.71 eV at 300 K. The two states' parabolas cross 0.04 eV up, which is the classical barrier to capture without light. Any error in DD-RSH-CAM's gap passes into these energies. This capture is at the level (+1/0), 1.79 eV above the valence-band top and 1.89 eV below the conduction-band bottom. That isn't among the levels above, since the state at a charge of +1 misses being stable by 0.06 eV where it comes nearest. In that state, with one unpaired electron and 85% of the atoms' spin on one O, it has 7 O at 2.48 to 2.93 Å and 3 In at 2.50 to 2.73 Å, and one O atom has moved 0.8 Å away from it.", "In the study in r²SCAN, the last hole at a charge of +3 is bound hardly more deeply, if at all, than one that traps itself in the perfect crystal, which gains 0.34 eV with its self-interaction avoided. So it may belong or pass to the host, and that charge may not be stable. In our tests on oxides of Zn, Cd or main-group metals, DD-RSH-CAM's gap was usually wider than the measured one, in nine of them by 0.7 eV on average. So this gap may be too wide, and levels may lie nearer one edge or both than is given.", "The search can miss holes that are trapped on separate anions, and the hybrid was given a further start for them only where its notes say so, on one choice of atoms. So a state with several holes may lie lower than any here, by some tenths of an eV or more, which would move or add levels on the valence band's side.", "At a charge of +2, some of the holes are in a bond between the host's own O atoms. In DD-RSH-CAM the lowest such bond that we found in the perfect crystal, calculated likewise, has its own level (+2/0) 1.29 eV above the valence-band top. To move two of the defect's holes into one far away would cost 1.12 eV at +2."]}, "run_times": ["HSE06 single point, with a search for lower states, in our DFT code, 2 runs (80 to 81 atoms): 14 to 15 s each on one H100.", "HSE06 relaxation, with a search for lower states, in our DFT code, 5 runs (80 to 81 atoms): 13 to 60 s each on one H200.", "HSE06 band edges of the host in our DFT code (40 atoms): 54 s on 16 vCPUs (AMD EPYC).", "HSE06 relaxation of the host's own cell in our DFT code (40 atoms): 105 s on 8 vCPUs (AMD EPYC).", "HSE06 band edges of the host in our DFT code (40 atoms): 225 s on 8 vCPUs (Intel Xeon).", "HSE06 relaxation, with a search for lower states, in our DFT code, 3 runs (81 atoms): 17 to 53 s each on one H100.", "DD-RSH-CAM single point, with a search for lower states, in our DFT code, 2 runs (80 to 81 atoms): 315 to 454 s each on 8 vCPUs (AMD EPYC, Intel Xeon).", "DD-RSH-CAM relaxation, with a search for lower states, in our DFT code, 2 runs (80 to 81 atoms): 398 to 517 s each on 8 vCPUs (AMD EPYC).", "DD-RSH-CAM band edges of the host in our DFT code (40 atoms): 102 s on 16 vCPUs (AMD EPYC).", "DD-RSH-CAM relaxation of the host's own cell in our DFT code (40 atoms): 226 s on 8 vCPUs (Intel Xeon).", "DD-RSH-CAM band edges of the host in our DFT code (40 atoms): 318 s on 8 vCPUs (AMD EPYC).", "DD-RSH-CAM relaxation, with a search for lower states, in our DFT code, 3 runs (81 atoms): 49 to 80 s each on one H200.", "DD-RSH-CAM relaxation, with a search for lower states, in our DFT code, 4 runs (81 atoms): 26 to 57 s each on one H100.", "HSE06 single point of a reference in our DFT code (1 atoms): 6 s on 8 vCPUs (AMD EPYC).", "r²SCAN single point, with a search for lower states, in our DFT code, 3 runs (80 to 81 atoms): 42 to 52 s each on 8 vCPUs (AMD EPYC, AMD EPYC 9755).", "r²SCAN single point of a reference in our DFT code (1 atoms): 6 s on 8 vCPUs (Intel Xeon)."]}